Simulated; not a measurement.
{"material": "amorphous SiO₂/largely crystalline HfO₂ with an oxide layer of 75% In and 25% La", "family": "dipole layers between amorphous silica and largely crystalline hafnia", "design": {"dopant": "La", "codopant": "In", "share": 75}, "added_cations_1e14_per_cm2": {"In": 5.44, "La": 1.81}, "method": "Learned potentials made this structure. NEP89 quenched the two films, and PET-MAD relaxed them, and then, with every mass set to 25 u, melted the middle of the stack at 5000 K, held it at 3200 K for 4.5 ps, cooled it to 1400 K in 9 ps and then to 100 K, and relaxed it. r²SCAN at 500 eV (PAW, Γ point, dipole correction) then relaxed it for up to 12 steps, towards 0.12 eV/Å. Atoms tagged 0 stayed where the potentials put them, and those tagged 2 moved as one body. The undoped stacks' and crystalline oxides' values were calculated beforehand in the DFT code, with the same PAW files. A threshold shift is the vacuum step of a blank, which is the same stack with a layer of HfO₂, less this stack's.", "check_against_measurements": "This method missed its check: for six elements, differences between mean shifts were 0.32 V off, where 0.25 was allowed and predicting no change gives 0.44. That supports a large change's direction, and not its size. The other quantities are unchecked. No measured shift was compared for In.", "limits": "There is no silicon channel, gate metal or fixed charge, and the layer was put at the interface by hand. The potentials have no explicit long-range electrostatics. PET-MAD's energies favour large dipoles more than r²SCAN's do, so it probably exaggerates differences between layers. The slab's free faces can set its gap. The melt's height is fixed by an assumed volume for each oxide, which the added thickness mostly repeats.", "note": "This is one small glass. Its step scatters from glass to glass by 0.6 to 1.2 V, depending on the layer, so only the mean of many is a prediction. A state's shares are as the DFT code divides it among the atoms, and another division would give other shares.", "zero_of_the_shifts": "The blank only adds HfO₂ to HfO₂, which should shift nothing, yet its vacuum step lies 0.26 ± 0.05 V from that of the stack with no layer, for an unknown cause. So the zero of these shifts is unsure by about that much, and those from the blank were mostly more negative than the measured ones. This layer's mean shift is negative from the blank and positive from the stack with no layer, so the calculation doesn't show which way it moves a threshold.", "threshold_shift_of_all_cells_V": {"mean": -0.252, "standard_error": 0.069, "cells": 127, "mean_from_the_stack_with_no_layer": 0.016}, "r2SCAN": {"vacuum_step_hafnia_less_silica_eV": -0.996, "slab_gap_eV": 3.307, "highest_filled_state_shares": {"O": 0.94, "Si": 0.02, "Hf": 0.0, "In": 0.0, "La": 0.03}, "lowest_empty_state_shares": {"O": 0.55, "Si": 0.04, "Hf": 0.08, "In": 0.32, "La": 0.01}, "threshold_shift_V": -0.623, "largest_force_left_eV_per_angstrom": 0.091, "dopants": {"In": {"effective_coordination_number": 4.25, "oxygen_bond_angstrom": 2.083, "share_of_its_oxygens_on_Si": 0.46, "share_of_its_oxygens_on_Hf": 0.62}, "La": {"effective_coordination_number": 4.71, "oxygen_bond_angstrom": 2.414, "share_of_its_oxygens_on_Si": 0.55, "share_of_its_oxygens_on_Hf": 0.55}}, "Si_O_Si_bridges": 40, "oxygens_on_one_Si": 16, "O_O_bonds": 0}, "structure_from_the_learned_potentials": {"cell_angstrom": [10.5, 10.5, 29.0], "elements": "O O O O O O Si Si O Si Si O Si Si O O O Si O O O O O Si O Si O O O O O O Si O O Si Si Si O Si O O O O Si O O O Si O O Si Si Si O Si O O O Si O Si O O O Si O O O Si O O O Hf O Hf O O Hf O O O O O Hf Hf O O O O O O Hf O Hf O O O O Hf O O O O O O Hf Hf Hf Hf O O Hf O O O Hf Hf O O O Hf O O O Hf Hf Hf O Hf O O O Hf Hf O O Hf O O O O O Hf O O O O O In O O O O O O O In In In La La In In", "tags": "01001011010111000000111110000110010111011001010100001110001000111111111121122112221212221211211211112221111212112222212221212222212112111211211111111111111111111111", "positions_angstrom": [[6.141, 8.973, 7.31], [10.498, 3.302, 12.154], [9.391, 1.949, 9.069], [10.166, 5.298, 6.263], [0.626, 7.802, 10.005], [6.963, 2.756, 8.422], [8.368, 3.209, 9.179], [7.169, 8.461, 18.628], [1.742, 6.793, 5.491], [4.882, 8.619, 10.25], [8.683, 5.002, 6.87], [8.885, 0.557, 11.102], [9.385, 4.394, 11.806], [3.867, 10.461, 14.461], [5.403, 3.307, 6.464], [3.148, 7.397, 7.668], [1.824, 9.548, 7.993], [3.17, 6.574, 6.264], [3.683, 3.306, 8.442], [4.172, 9.455, 9.059], [4.347, 9.497, 11.511], [0.172, 7.53, 19.188], [8.66, 7.824, 11.448], [3.637, 3.142, 10.107], [4.425, 7.057, 10.177], [0.199, 6.823, 6.014], [8.494, 9.266, 6.586], [4.538, 7.1, 5.535], [6.724, 8.22, 5.014], [4.222, 1.667, 10.544], [8.436, 4.816, 13.032], [7.877, 6.436, 6.648], [0.592, 8.653, 8.58], [2.307, 3.354, 10.991], [10.077, 9.801, 9.063], [9.044, 0.424, 9.518], [10.184, 7.255, 11.273], [4.842, 7.733, 13.823], [7.638, 0.006, 8.824], [7.2, 8.37, 11.872], [2.325, 10.043, 14.421], [3.407, 5.007, 6.515], [8.854, 4.558, 8.443], [10.214, 9.91, 16.251], [5.357, 8.448, 5.953], [6.68, 5.778, 10.719], [4.016, 9.436, 6.295], [4.361, 0.883, 13.101], [8.147, 7.855, 5.804], [7.968, 3.675, 6.184], [6.979, 1.038, 6.476], [7.304, 10.127, 7.297], [3.722, 0.53, 11.59], [5.3, 5.694, 9.94], [7.419, 9.753, 12.743], [4.506, 4.257, 7.431], [0.11, 7.644, 7.416], [5.345, 5.358, 8.344], [6.082, 7.535, 12.762], [3.329, 9.028, 7.743], [9.567, 7.525, 5.036], [6.842, 2.643, 6.812], [8.285, 3.594, 10.769], [0.44, 7.674, 12.644], [2.153, 0.218, 11.554], [8.272, 0.677, 12.579], [4.672, 4.315, 10.659], [4.852, 6.551, 14.945], [6.48, 8.67, 10.432], [1.597, 3.478, 12.513], [10.067, 5.656, 11.056], [1.943, 2.318, 13.566], [10.383, 3.507, 23.984], [0.598, 8.526, 17.378], [10.459, 5.24, 20.4], [10.381, 10.198, 22.459], [5.132, 9.08, 22.171], [5.133, 5.305, 18.145], [5.178, 6.559, 19.76], [5.131, 6.358, 21.972], [5.132, 3.828, 22.162], [6.88, 3.508, 23.981], [6.075, 2.896, 16.31], [8.631, 9.083, 22.166], [4.864, 1.254, 19.974], [6.882, 4.946, 22.452], [10.384, 6.314, 23.924], [10.379, 1.064, 23.935], [10.274, 2.242, 19.543], [1.631, 9.078, 22.167], [3.158, 2.418, 20.052], [3.51, 5.129, 20.256], [1.631, 7.606, 23.556], [3.346, 10.385, 20.335], [3.43, 3.824, 18.514], [8.632, 3.833, 22.17], [1.663, 10.133, 18.264], [7.861, 2.206, 18.431], [6.785, 0.382, 20.418], [5.28, 4.803, 15.773], [5.139, 1.107, 21.975], [8.632, 6.36, 21.969], [3.379, 8.754, 23.986], [7.139, 0.619, 15.382], [3.383, 7.572, 19.659], [1.859, 2.445, 17.984], [6.967, 4.066, 18.273], [1.632, 2.359, 23.56], [8.833, 6.367, 19.783], [5.131, 7.607, 23.558], [2.44, 7.985, 16.895], [10.33, 3.309, 16.321], [10.384, 4.944, 22.452], [3.382, 6.311, 23.928], [1.636, 6.355, 21.97], [10.38, 8.755, 23.983], [3.382, 10.192, 22.458], [5.881, 1.928, 14.474], [6.881, 6.314, 23.927], [6.882, 8.756, 23.984], [8.633, 1.112, 21.975], [1.572, 1.076, 19.688], [1.634, 3.826, 22.166], [5.338, 2.912, 18.906], [3.383, 3.505, 23.983], [3.383, 4.944, 22.453], [8.631, 7.61, 23.554], [5.133, 2.36, 23.557], [3.384, 1.063, 23.927], [8.67, 0.876, 19.826], [1.628, 1.106, 21.977], [6.951, 5.167, 20.119], [7.81, 9.933, 18.317], [6.882, 10.198, 22.459], [0.144, 3.693, 18.162], [10.334, 10.355, 20.334], [3.322, 7.55, 13.261], [8.632, 2.36, 23.561], [4.856, 0.285, 18.198], [0.118, 6.88, 16.169], [6.886, 1.065, 23.935], [1.687, 5.061, 18.368], [5.611, 8.119, 18.265], [1.709, 6.383, 19.884], [4.891, 9.202, 14.532], [7.145, 5.144, 16.51], [4.305, 1.063, 15.529], [7.146, 7.775, 20.131], [7.194, 1.883, 12.851], [6.606, 4.381, 12.229], [5.513, 3.885, 13.912], [7.759, 7.85, 14.975], [3.465, 4.339, 16.389], [8.28, 7.426, 17.997], [1.853, 4.897, 13.234], [9.445, 0.578, 13.702], [8.905, 4.855, 18.408], [3.599, 9.142, 18.254], [1.932, 8.986, 12.603], [8.632, 6.435, 16.068], [0.882, 1.51, 15.353], [2.125, 6.109, 15.053], [6.541, 0.97, 17.29], [8.588, 9.636, 14.989]]}, "structure_after_r2SCAN": {"cell_angstrom": [10.5, 10.5, 29.0], "elements": "O O O O O O Si Si O Si Si O Si Si O O O Si O O O O O Si O Si O O O O O O Si O O Si Si Si O Si O O O O Si O O O Si O O Si Si Si O Si O O O Si O Si O O O Si O O O Si O O O Hf O Hf O O Hf O O O O O Hf Hf O O O O O O Hf O Hf O O O O Hf O O O O O O Hf Hf Hf Hf O O Hf O O O Hf Hf O O O Hf O O O Hf Hf Hf O Hf O O O Hf Hf O O Hf O O O O O Hf O O O O O In O O O O O O O In In In La La In In", "tags": "01001011010111000000111110000110010111011001010100001110001000111111111121122112221212221211211211112221111212112222212221212222212112111211211111111111111111111111", "positions_angstrom": [[6.141, 8.973, 7.31], [10.534, 3.215, 12.135], [9.391, 1.949, 9.069], [10.166, 5.298, 6.263], [0.674, 7.772, 9.966], [6.963, 2.756, 8.422], [8.372, 3.209, 9.182], [7.518, 8.138, 18.313], [1.742, 6.793, 5.491], [4.92, 8.593, 10.216], [8.683, 5.002, 6.87], [8.993, 0.508, 11.074], [9.474, 4.359, 11.799], [4.037, 10.36, 14.435], [5.403, 3.307, 6.464], [3.148, 7.397, 7.668], [1.824, 9.548, 7.993], [3.17, 6.574, 6.264], [3.683, 3.306, 8.442], [4.172, 9.455, 9.059], [4.443, 9.456, 11.498], [0.506, 7.246, 18.972], [8.697, 7.715, 11.309], [3.661, 3.104, 10.087], [4.424, 7.043, 10.168], [0.199, 6.823, 6.014], [8.494, 9.266, 6.586], [4.538, 7.1, 5.535], [6.724, 8.22, 5.014], [4.265, 1.645, 10.554], [8.555, 4.818, 13.043], [7.877, 6.436, 6.648], [0.592, 8.653, 8.58], [2.275, 3.272, 10.866], [10.077, 9.801, 9.063], [9.055, 0.423, 9.5], [10.244, 7.212, 11.23], [4.94, 7.608, 13.76], [7.638, 0.006, 8.824], [7.266, 8.283, 11.782], [2.49, 9.959, 14.4], [3.407, 5.007, 6.515], [8.854, 4.558, 8.443], [10.434, 9.713, 16.123], [5.357, 8.448, 5.953], [6.698, 5.749, 10.65], [4.016, 9.436, 6.295], [4.484, 0.799, 13.074], [8.147, 7.855, 5.804], [7.968, 3.675, 6.184], [6.979, 1.038, 6.476], [7.304, 10.127, 7.297], [3.784, 0.477, 11.584], [5.282, 5.672, 9.937], [7.522, 9.649, 12.652], [4.506, 4.257, 7.431], [0.11, 7.644, 7.416], [5.345, 5.358, 8.344], [6.156, 7.434, 12.674], [3.329, 9.028, 7.743], [9.567, 7.525, 5.036], [6.842, 2.643, 6.812], [8.323, 3.604, 10.774], [0.439, 7.703, 12.599], [2.229, 0.109, 11.55], [8.395, 0.56, 12.545], [4.646, 4.308, 10.655], [5.03, 6.407, 14.856], [6.522, 8.606, 10.354], [1.65, 3.41, 12.406], [10.178, 5.6, 11.04], [2.084, 2.268, 13.443], [10.745, 3.181, 23.694], [0.854, 8.291, 17.182], [10.847, 4.907, 20.084], [10.744, 9.871, 22.168], [5.494, 8.753, 21.881], [5.475, 4.992, 17.879], [5.564, 6.25, 19.501], [5.493, 6.031, 21.682], [5.494, 3.501, 21.872], [7.242, 3.182, 23.691], [6.432, 2.739, 16.151], [8.994, 8.756, 21.876], [5.209, 0.923, 19.707], [7.244, 4.62, 22.162], [10.746, 5.987, 23.634], [10.742, 0.738, 23.645], [10.613, 1.94, 19.326], [1.993, 8.751, 21.877], [3.514, 2.092, 19.785], [3.858, 4.818, 19.982], [1.993, 7.279, 23.266], [3.688, 10.065, 20.061], [3.78, 3.505, 18.273], [8.995, 3.506, 21.88], [2.018, 9.857, 17.981], [8.247, 1.904, 18.152], [7.146, 0.063, 20.126], [5.577, 4.7, 15.672], [5.501, 0.78, 21.684], [8.994, 6.034, 21.679], [3.741, 8.427, 23.696], [7.327, 0.39, 15.174], [3.771, 7.281, 19.44], [2.144, 2.186, 17.77], [7.33, 3.752, 17.992], [1.994, 2.032, 23.27], [9.195, 6.087, 19.503], [5.493, 7.28, 23.268], [2.693, 7.643, 16.748], [10.68, 3.293, 16.147], [10.746, 4.618, 22.162], [3.744, 5.985, 23.638], [1.998, 6.028, 21.68], [10.742, 8.428, 23.693], [3.744, 9.865, 22.168], [6.072, 1.805, 14.375], [7.243, 5.988, 23.637], [7.244, 8.429, 23.694], [8.995, 0.786, 21.685], [1.911, 0.782, 19.411], [1.996, 3.499, 21.876], [5.7, 2.581, 18.657], [3.745, 3.179, 23.693], [3.745, 4.617, 22.163], [8.993, 7.284, 23.264], [5.495, 2.034, 23.267], [3.746, 0.737, 23.637], [9.033, 0.556, 19.541], [1.99, 0.779, 21.687], [7.263, 4.865, 19.862], [8.135, 9.62, 18.01], [7.244, 9.872, 22.169], [0.5, 3.488, 18.035], [10.682, 10.018, 20.028], [3.421, 7.403, 13.222], [8.994, 2.033, 23.271], [5.194, -0.07, 17.96], [0.398, 6.701, 15.922], [7.248, 0.739, 23.645], [2.074, 4.821, 18.08], [5.965, 7.762, 17.955], [2.094, 6.124, 19.604], [5.014, 9.062, 14.49], [7.5, 4.937, 16.285], [4.538, 0.936, 15.495], [7.499, 7.474, 19.832], [7.359, 1.786, 12.795], [6.706, 4.445, 12.202], [5.667, 3.768, 13.811], [8.062, 7.611, 14.646], [3.795, 4.029, 16.19], [8.668, 7.135, 17.698], [1.919, 4.852, 13.049], [9.606, 0.431, 13.622], [9.216, 4.552, 18.208], [3.931, 8.814, 17.99], [2.06, 8.858, 12.603], [8.963, 6.154, 15.664], [0.964, 1.362, 15.156], [2.355, 5.748, 15.034], [6.844, 0.708, 17.099], [8.808, 9.41, 14.87]]}, "run_times": ["melt and quench of 2 cells with the learned potential PET-MAD, 64 runs (164 atoms): 2,007 to 5,425 s each on 4 vCPUs (AMD EPYC, Intel Xeon).", "r²SCAN relaxation, 127 runs (164 atoms): 134 to 1,088 s each on 16 vCPUs (AMD EPYC, Intel Xeon).", "HSE06 single point, 4 runs (164 atoms): 428 to 749 s each on 16 vCPUs (AMD EPYC)."]}